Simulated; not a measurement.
{"formula": "Zr6PtSn", "space_group": "Pm-3", "property": "optical response and colour of a metal", "method": {"name": "r²SCAN", "program": "dft", "known_error": "In our tests on 21 metals, its reflectance near 633 nm missed the measured one by 4 percentage points in the median, but by 19 to 28 in copper, TiN and AuAl₂, and in an earlier test by 38 in VN."}, "notes": ["The spectrum is that of independent particles, without local fields or spin–orbit coupling. The free electrons' damping isn't calculated, but taken as 0.1 eV. The transitions between bands are smeared by 0.1 eV, and their lifetimes, which would smooth peaks and dips, are left out.", "A reflectance is a flat surface's at normal incidence, and the colour is that of its mirror reflection in daylight. They and ε are means over polarisations. The film is free-standing and has that mean ε, and the sunlight is AM1.5G. The sphere is far smaller than the wavelength, and a value for a range is a mean over photon energy.", "The lowest plasmon is taken as the first energy at which ε₁ rises through zero with an ε₂ under 2, or under 5 if that zero is sharp. The strongest peak of energy loss can lie far higher. Over 8 eV ε₁ often grazes zero, so the plasmon can be many eV wide, and another zero could have counted. Its energy hasn't been tested against measurement."], "structure": {"cell": {"a": 5.527}, "sites": [["Zr", "6f", 0.2418, 0, 0.5], ["Pt", "1a", 0, 0, 0], ["Sn", "1b", 0.5, 0.5, 0.5]], "relaxed_in": "r²SCAN", "starting_structure": "a calculated one from the Alexandria database"}, "values": {"unscreened_plasma_energy_of_free_electrons_eV": 3.04, "lowest_plasmon_eV": 16.36, "interband_onset_eV": null, "reflectance_percent": {"450 nm": 58, "550 nm": 69, "633 nm": 74, "650 nm": 74}, "permittivity_at_633_nm": {"ε1": -21, "ε2": 28}, "interband_ε2": {"0.5 eV": 76, "0.75 eV": 60, "1 eV": 51, "1.25 eV": 45, "1.5 eV": 49, "2 eV": 25, "3 eV": 9.1, "5 eV": 8.3}, "plasmonic_quality_−ε1/ε2_at_633_nm": 0.75, "colour_CIELAB": {"L*": 87, "a*": 3, "b*": 10, "C*": 10}, "sunlight_absorbed_by_an_opaque_piece_percent": 34, "daylight_through_a_10_nm_film_percent": 23, "absorption_of_a_small_sphere_in_water_um2_per_um3": {"400 to 700 nm": 17, "700 to 1350 nm": 2.9}, "mean_interband_ε2_from_800_to_2500_nm": 54}, "ground_state": {"method": "r²SCAN", "program": "dft", "energy_above_hull_meV_per_atom": 22, "magnetic_order": "none"}, "notes_on_the_results": {"notes": ["The mean ε₁ first rises through zero at 0.67 eV, but with an ε₂ of 65 that is too damped to count as a plasmon. The lowest zero that is sharp, or has little loss, is the plasmon at 16.36 eV.", "Up to 8 eV, the mean ε₂ of the transitions between bands has local peaks of 11 at 4.0 eV and 8.9 at 6.1 eV. It is already over 1 at 0.3 eV, the lowest energy that is looked at, so no onset is given. A clear window, in which it stays under 1 just above the plasmon, is looked for only where the plasmon lies under 5 eV.", "Between 0.5 and 5 eV, a small sphere of it in water absorbs with its most prominent peak at 3.32 eV, where its cross-section for each volume is 41 μm² per μm³ and ε is −1.7 + 8.2i. By 5 eV that cross-section has risen further, to 62. The sphere's plasmon needs ε₁ near −3.5 and a small ε₂."]}, "run_times": {"this_property": ["r²SCAN single point with independent-particle optics (8 atoms, 432 k-points, 84 empty bands): 11 min on 4 vCPUs (AMD EPYC)."]}}